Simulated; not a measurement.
{"formula": "BeCdSi2As4", "space_group": "I-4", "property": "spin–orbit splittings at the band edges", "method": {"name": "r²SCAN with spin–orbit coupling", "program": "dft", "known_error": "In our tests on 11 semiconductors with no atom heavier than tellurium, r²SCAN's split-off energies were typically 5% under the measured ones (in Carrier and Wei, arXiv:cond-mat/0403409), while its gaps are usually too narrow, and its spin splittings have had only one test against measurement (Sakano et al., arXiv:1205.3005)."}, "notes": ["The bands, and so the gap, were made self-consistent with spin–orbit coupling, with no atom moved.", "Coordinates of k are in the reciprocal axes of the conventional cell.", "The remaining notes are on the crystal's structure and ground state.", "The gap in r²SCAN is typically 20 to 30% too narrow, by our tests."], "values": {"r²SCAN_gap_without_the_coupling_eV": 1.44, "r²SCAN_gap_with_the_coupling_eV": 1.34, "valence_top_at": "Γ", "conduction_bottom_at": "zone-boundary point k = (0.5, 0.5, 0)", "valence_split_off_energy_eV": 0.29, "valence_spin_splitting_meV": 0, "valence_spin_splitting_coefficient_α_eV_Å": "under 0.05", "conduction_spin_splitting_meV": 0, "conduction_spin_splitting_coefficient_α_eV_Å": "under 0.05"}, "structure": {"cell": {"a": 5.595, "c": 10.92}, "sites": [["Be", "2a", 0, 0, 0], ["Cd", "2c", 0, 0.5, 0.25], ["Si", "2b", 0, 0, 0.5], ["Si", "2d", 0, 0.5, 0.75], ["As", "8g", 0.2264, 0.262, 0.8852]], "relaxed_in": "r²SCAN", "starting_structure": "a calculated one from the Open Quantum Materials Database"}, "ground_state": {"method": "r²SCAN", "program": "dft", "energy_above_hull_meV_per_atom": 44, "magnetic_order": "none"}, "notes_on_the_results": {"notes": ["Without the coupling, the valence edge at Γ has three levels within 199 meV. With it, the second pair of levels there lies 103 meV lower than the first, and the third 394 meV lower. That fits one threefold level which the crystal field has split, with a split-off energy of 292 meV, though the levels' orbitals weren't examined.", "Without the coupling, the conduction edge isn't a threefold level that lies clear of the other bands, so it gets no split-off energy.", "Spins at the valence edge: the band's two branches lie within 1 meV of each other. Near Γ they have no splitting that is linear in k, or one with a coefficient under 0.05 eV Å.", "Spins at the conduction edge: the band's two branches lie within 1 meV of each other. Near the zone-boundary point k = (0.5, 0.5, 0) they have no splitting that is linear in k, or one with a coefficient under 0.05 eV Å."]}, "run_times": {"this_property": ["r²SCAN+SOC single point with band energies (8 atoms, 4×4×4 k-mesh, with a search for the band edges over many further k-points): 63 s on 16 vCPUs (AMD EPYC)."]}}